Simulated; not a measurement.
{"fragment": "Ir(cyclo[CCH2CH2CHCHCH2CH2CH])Cp", "formula": "IrC13H16", "abbreviations": {"Cp": "cyclopentadienyl, C5H5"}, "face": "Ir(111)", "about": "Part of a network of reactions for the thermal atomic layer deposition of Ir on itself. The slab was cut from the crystal at rev-vdW-DF2's lattice (a = 3.859 Å), and is 11.1 Å thick, with its lowest 67% of atoms held. In rev-vdW-DF2's tests of this slab with Cl, CO and an adatom, a finer k-mesh than the energies' moved an energy of adsorption by up to 0.02 eV (1.0%), a wider cell (where the site was the same) by 0.05 eV (2.3%), and more held layers by 0.06 eV (2.9%), where the percentages are of those energies' mean size.", "method": "Plane-wave PAW DFT. rev-vdW-DF2 made the structures and vibrations, from starts that learned potentials proposed, and r²SCAN+rVV10, optB88-vdW and RPBE are single points on those structures. optB88-vdW is close kin to rev-vdW-DF2, so their agreement shows little, and RPBE has no dispersion, so it binds large fragments too weakly. A star marks what is adsorbed. Each fragment is alone in its cell on a clean face, where a film that grows is crowded and rough. Energies are electronic, with no zero-point energy unless they say so. The slab is Ir150, with its lowest 100 atoms held, in a cell of 1.61 nm² by 30 Å, with a dipole correction. Its k-mesh is 2×2 shifted for structures and 3×3 shifted for energies, which are extrapolated from a Gaussian smearing of 0.2 eV. Each energy had a search for lower electronic states. rev-vdW-DF2's also tested for a magnet, and the other methods have spin only where it found one. Free molecules and solids were relaxed in rev-vdW-DF2 too, in cells and meshes of their own, and each method has one cutoff for them and the slab. Atoms count as bonded within 1.22 times the sum of their covalent radii plus 0.1 Å, and hollows of different stacking aren't told apart. Wavenumbers are with the slab held still, so by the reduced mass the stretch of a bond to one of its atoms is too low, by up to about half where that atom is much the lighter.", "search": "The learned potential PET-MAD relaxed 112 starts, which were made by docking it at random sites. It then tried 96 changes to the lowest. Another learned potential relaxed 144 more starts. DFT relaxed 3 of the proposed structures.", "known_errors": ["Against 9 binding energies of H, O and small molecules on Ru, Rh and Ir, derived from measurements, the mean absolute error was 0.33 eV (29% of the mean size) in rev-vdW-DF2, 0.49 (43%) in r²SCAN+rVV10, 0.33 (29%) in optB88-vdW and 0.29 (25%) in RPBE. In rev-vdW-DF2, all of them were too strong. RPBE's error is mostly that of NH₃ and two alkanes, which it binds too weakly or not at all. In rev-vdW-DF2, 7 differences between them of over 0.2 eV (0.61 on average) were 25% off, and 100% had the right sign. So rev-vdW-DF2 missed our pass mark (0.2 eV and 25%, with differences under 50% off and 85% right in sign). Trends between faces are barely tested. No measured case had a halogen, a precursor or a large ligand, or was on Mo or a compound.", "In all 26 whole reactions that were checked against tabulated enthalpies (of metal halides, carbonyls and RuO₄), all four methods put the way from the gaseous precursor to the film too far uphill, by a mean 1.6 to 1.9 eV a molecule (47% to 57% of the mean size). Their spread doesn't show this error, and how it's shared among the steps is unknown.", "A random 75 early fragments were searched again, about three times as hard and from another seed. In rev-vdW-DF2 that found a state over 0.1 eV lower (3% of a mean formation energy) in 6 of them, by at most 0.8 eV. The larger ones among them had had about 50 to 65 starts on PET-MAD, where later ones have 112."], "first_starts_that_became_something_else_on_PET-MAD": {"Ir(cyclo[CCH2CH2CHCHCH2CH2CH])(cyclo[CCHCHCHCH])* + H*": 15, "Ir([CH]1[CH2][CH2][CH]2[CH][CH2][CH2][C]12)(Cp)*": 3, "Ir(cyclo[CCCH2CH2CHCHCH2CH2])(cyclo[CCHCHCHCH])* + 2 H*": 1, "IrH(cyclo[CCH2CH2CHCHCH2CH2CH])(cyclo[CCHCHCHCH])*": 1, "others": 2}, "formation_energy_eV": {"reaction": "Ir(solid) + 13 CH4(g) → Ir(cyclo[CCH2CH2CHCHCH2CH2CH])(Cp)* + 18 H2(g)", "rev-vdW-DF2": 10.95, "r²SCAN+rVV10": 12.11, "optB88-vdW": 11.02, "RPBE": 15.64, "range": "4.69 eV, 38% of their mean size (1.16 eV without RPBE)", "signs": "agree"}, "in_rev-vdW-DF2": {"bonded": "Ir to 4 Ir; C to 1 Ir (×5)", "bonds_to_the_slab_Å": {"Ir1–Ir(s)": [2.55, 2.6, 2.94, 3.01], "C2–Ir(s)": [2.16], "C4–Ir(s)": [2.13], "C6–Ir(s)": [2.21], "C8–Ir(s)": [2.19], "C12–Ir(s)": [2.03]}, "own_bonds_Å": {"C2–C4": 1.52, "C4–C6": 1.49, "C6–C8": 1.44, "Ir1–C10": 2.15, "C2–C10": 1.52, "C8–C10": 1.51, "Ir1–C12": 2.19, "Ir1–C13": 2.15, "C12–C13": 1.44, "C13–C15": 1.52, "C15–C18": 1.55, "Ir1–C21": 2.2, "C18–C21": 1.53, "Ir1–C23": 2.23, "C21–C23": 1.42, "C23–C25": 1.51, "C12–C28": 1.52, "C25–C28": 1.53}, "bader_charge_e": 0.03, "bader_charges_e": {"Ir1": 0.4, "C2": -0.09, "C4": -0.09, "C6": -0.1, "C8": -0.08, "C10": -0.08, "C12": -0.19, "C13": -0.08, "C15": 0.05, "C18": 0.05, "C21": -0.08, "C23": -0.08, "C25": 0.04, "C28": 0.04}, "work_function_eV": {"clean": 5.75, "with_it": 4.43}, "d_band_centre_of_the_bonded_atoms_when_clean_eV": -2.13, "largest_move_of_a_slab_atom_Å": 0.32, "wavenumbers_cm-1": "57 70 89 119 134 156 166 192 210 223 247 256 290 332 347 360 387 419 432 443 477 537 558 599 636 667 686 726 740 787 794 796 843 848 857 862 874 878 889 907 925 951 954 961 972 980 995 1000 1029 1041 1055 1067 1128 1153 1167 1174 1192 1203 1209 1212 1222 1264 1273 1289 1299 1303 1306 1347 1355 1382 1425 1427 1440 1458 2750 2899 2909 2909 2927 2931 2948 2959 2973 2977 2987 3012 3019 3019 3035 3069", "poses_and_their_eV_above_it_on_the_structures_mesh": [["Ir to 4 Ir; C to 1 Ir (×5)", 0.0], ["Ir to 3 Ir; C to 1 Ir (×6)", 0.07], ["Ir to 3 Ir; C to 1 Ir (×5)", 0.4]], "structure_Å": "Ir1 0.00 0.00 2.09; C2 -2.68 -1.14 2.26; H3 -2.43 -2.08 2.77; C4 -4.16 -0.86 2.11; H5 -4.86 -1.42 2.75; C6 -4.25 0.63 2.14; H7 -5.18 1.14 2.40; C8 -2.95 1.21 2.33; H9 -2.82 2.23 2.70; C10 -2.02 0.11 2.80; H11 -1.99 0.14 3.91; C12 1.83 1.18 2.34; C13 0.72 1.81 2.99; H14 0.25 2.67 2.48; C15 0.52 1.79 4.50; H16 -0.48 2.21 4.70; H17 1.24 2.48 4.99; C18 0.61 0.38 5.12; H19 1.61 0.21 5.56; H20 -0.09 0.31 5.96; C21 0.30 -0.75 4.14; H22 -0.56 -1.38 4.41; C23 1.26 -1.37 3.30; H24 1.06 -2.41 2.99; C25 2.72 -0.97 3.26; H26 3.17 -1.44 2.35; H27 3.26 -1.41 4.12; C28 2.93 0.54 3.18; H29 2.95 1.00 4.18; H30 3.91 0.75 2.72; Ir(s) -1.99 -1.26 0.22; Ir(s) 0.74 -1.31 -0.02; Ir(s) -0.68 1.22 -0.04; Ir(s) 2.04 1.15 0.32; Ir(s) -4.73 -1.25 0.09; Ir(s) -3.39 1.20 0.19"}, "notes_on_the_results": {"doubts": ["It has a ring that lies on the slab, and holds its Ir by only one carbon, so it's well on the way to splitting."]}, "run_times": ["a search for a fragment's poses with the learned potential PET-MAD (180 atoms): 1,778 s on 16 vCPUs (AMD EPYC).", "relaxations with a learned potential, and not DFT (180 atoms): 45 s on one shared H100.", "rev-vdW-DF2 relaxation of a slab, 4 runs (150 to 180 atoms): 177 to 808 s each on 16 vCPUs (AMD EPYC).", "a run of the DFT code that needed more memory, 3 runs (150 to 180 atoms): 260 to 453 s each on 16 vCPUs (AMD EPYC).", "rev-vdW-DF2 single point on a slab, with a search for lower electronic states, 3 runs (150 to 180 atoms): 962 to 1,069 s each on 32 vCPUs (AMD EPYC).", "r²SCAN+rVV10 single point on a slab, with a search for lower electronic states, 2 runs (150 to 180 atoms): 475 to 989 s each on 16 vCPUs (AMD EPYC).", "optB88-vdW single point on a slab, with a search for lower electronic states, 2 runs (150 to 180 atoms): 189 to 328 s each on 16 vCPUs (AMD EPYC).", "RPBE single point on a slab, with a search for lower electronic states, 2 runs (150 to 180 atoms): 123 to 488 s each on 16 vCPUs (AMD EPYC).", "rev-vdW-DF2 single point on a slab, with a search for lower electronic states (150 atoms): 111 s on 16 vCPUs (AMD EPYC).", "rev-vdW-DF2 force constants of an adsorbate by finite differences in the DFT code, 5 runs (180 atoms): 2,528 to 3,457 s each on 16 vCPUs (AMD EPYC)."]}